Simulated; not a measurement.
{"formula": "GdBi3Cr4O12", "space_group": "Pm", "property": "relaxed structure and formation energy", "method": {"name": "r²SCAN+U (U = 1 eV on Cr)", "program": "dft", "known_error": "On oxides and halides with a U in our tests, it missed measured formation enthalpies by 0.03 eV per atom and volumes by 1% on average. Its competing phases and elements may have used any of our builds. Put on one zero, their energies agreed within 0.13 meV per atom in nine of ten, but about one magnetic run in fifty ended in another state."}, "notes": ["A learned potential took the relaxation's first steps, and DFT finished it. No distortion of lower symmetry was looked for, except any that an order of spins or orbitals brings, so the crystal may be unstable against one.", "The values with spin–orbit coupling rest on a further run, with no atom moved and the spins started along c. All the others leave it out. In our tests on four compounds of Pb, formation energies lay 0.12 eV per atom below measured enthalpies on average without the coupling, and 0.03 below with it.", "The hull is built from a list of measured and predicted phases of these elements, in the same method. Most of those were relaxed by a learned potential and then loosely by DFT, which in a few left the potential's cell as it was.", "The energies of the metals with a U, and of O₂, F₂ and Cl₂, each have a shift that is fitted to measured formation enthalpies.", "A label such as Bi1 counts that element's sites, in the structure's order.", "Our list of phases has no other structure of this formula, so none was compared.", "In our tests on oxides, the gap in r²SCAN with a U missed measured ones by 0.5 eV on average, and was about as often too wide as too narrow.", "With spin–orbit coupling a gap in r²SCAN+U is usually too narrow, so it needn't be nearer the real one than the gap without.", "r²SCAN+U can choose the wrong magnetic order, or give one to a crystal that really has none."], "caution": "Some of these results are doubtful; see the notes after them.", "structure": {"cell": {"a": 5.383, "b": 7.712, "c": 5.564, "beta": 90.01}, "sites": [["Gd", "1a", -0.0005, 0, -0.0012], ["Bi", "1a", 0.4767, 0, 0.4934], ["Bi", "1b", 0.4962, 0.5, 0.3952], ["Bi", "1b", 0.979, 0.5, 0.8964], ["Cr", "2c", 0.4853, 0.2478, 0.9416], ["Cr", "2c", 0.9858, 0.2485, 0.4426], ["O", "1a", 0.5799, 0, 0.9188], ["O", "1a", 0.8969, 0, 0.413], ["O", "1b", 0.0758, 0.5, 0.4655], ["O", "1b", 0.3969, 0.5, 0.9649], ["O", "2c", 0.183, 0.2022, 0.7412], ["O", "2c", 0.2787, 0.2004, 0.2324], ["O", "2c", 0.6829, 0.2922, 0.6426], ["O", "2c", 0.7881, 0.2897, 0.1432]], "relaxed_in": "r²SCAN+U (U = 1 eV on Cr)", "before_relaxation": {"source": "a guess, made by putting other elements into another crystal's structure, and relaxing or resizing it with learned potentials", "space_group": "Pm", "cell": {"a": 5.372, "b": 7.691, "c": 5.568, "beta": 90}, "sites": [["Gd", "1a", 0, 0, 0], ["Bi", "1a", 0.4778, 0, 0.4945], ["Bi", "1b", 0.4973, 0.5, 0.3905], ["Bi", "1b", 0.9788, 0.5, 0.8926], ["Cr", "2c", 0.4853, 0.2482, 0.9408], ["Cr", "2c", 0.9856, 0.249, 0.4426], ["O", "1a", 0.5803, 0, 0.9172], ["O", "1a", 0.8982, 0, 0.413], ["O", "1b", 0.0741, 0.5, 0.4664], ["O", "1b", 0.3987, 0.5, 0.964], ["O", "2c", 0.1817, 0.2036, 0.7422], ["O", "2c", 0.2801, 0.2019, 0.2331], ["O", "2c", 0.6826, 0.2916, 0.6422], ["O", "2c", 0.7865, 0.2904, 0.1443]]}}, "values": {"formation_energy_eV_per_atom": -2.181, "energy_above_hull_meV_per_atom": 17, "band_gap_eV": 2.6, "gap_is_direct": false, "least_direct_gap_eV": 2.88, "density_g_per_cm3": 8.51, "volume_Å3_per_atom": 11.55, "magnetic_order": "ferrimagnetic", "kind_of_order_is_decided_in_this_method": false, "net_moment_μB_per_formula_unit": 7.0, "formation_energy_with_spin_orbit_eV_per_atom": -2.105, "band_gap_with_spin_orbit_eV": 2.27, "dimensions_of_bonding": 3, "is_polar": true, "nearest_neighbours_Å": {"Cr–O": 1.98, "Bi–O": 2.28, "Gd–O": 2.3}, "neighbours": {"Gd": "8 O at 2.30 to 2.63 Å [1 more O at 3.16 Å]", "Bi1 and Bi3": "8 O at 2.28 to 2.69 Å [2 more O at 3.15 to 3.25 Å]", "Bi2": "8 O at 2.30 to 2.74 Å [2 more O at 3.14 to 3.21 Å]", "Cr1 and Cr2": "6 O at 1.98 to 2.01 Å [CrO₆ octahedron]", "O1 and O2": "2 Cr at 1.98 Å (149 to 150° apart), 1 Gd at 2.30 to 2.37 Å and 1 Bi at 2.31 to 2.43 Å", "O3 and O4": "2 Cr at 2.00 to 2.01 Å (151 to 152° apart) and 2 Bi at 2.28 to 2.45 Å", "O5": "2 Cr at 2.00 Å (149° apart), 1 Gd at 2.34 Å and 2 Bi at 2.61 and 2.69 Å", "O6 and O8": "2 Cr at 2.00 Å (151 to 152° apart), 2 Bi (1 at 2.36 to 2.37 and 1 at 2.66 to 2.74 Å) and 1 Gd at 2.52 to 2.63 Å", "O7": "2 Cr at 2.00 Å (150° apart) and 3 Bi (1 at 2.34, 1 at 2.65 and 1 at 2.67 Å)"}, "shortest_distances_of_other_pairs_Å": {"Gd–Cr": 3.13, "Bi–Cr": 3.14, "Gd–Bi": 3.76, "Bi–Bi": 3.8, "Cr–Cr": 3.82}, "lowest_mixture_of_other_formulas": [{"formula": "Bi2O3", "space_group": "P2_1/c", "share_of_atoms": 0.375, "formation_energy_eV_per_atom": -1.373, "structure_is_from": "the Materials Project"}, {"formula": "Cr2O3", "space_group": "R-3c", "share_of_atoms": 0.375, "formation_energy_eV_per_atom": -2.375, "structure_is_from": "the Materials Project"}, {"formula": "GdCrO3", "space_group": "Pnma", "share_of_atoms": 0.25, "formation_energy_eV_per_atom": -3.168, "structure_is_from": "the Materials Project"}], "energy_above_that_mixture_meV_per_atom": 17}, "notes_on_the_results": {"notes": ["Through its 8 O, Gd shares faces with 2 Cr, edges with 4 Bi and 4 Cr, and corners with 6 Bi and 2 Cr. Through its 8 O, Bi1 shares faces with 2 Cr, edges with 2 Gd, 2 Bi and 4 Cr, and corners with 2 Gd, 4 Bi and 2 Cr. Through its 8 O, Bi2 shares faces with 2 Cr, edges with 4 Bi and 4 Cr, and corners with 4 Gd, 2 Bi and 2 Cr. Through its 8 O, Bi3 shares faces with 2 Cr, edges with 2 Gd, 2 Bi and 4 Cr, and corners with 6 Bi and 2 Cr. Through its 6 O, Cr1 shares faces with 2 Bi, edges with 2 Gd and 2 Bi, and corners with 2 Bi and 6 Cr (Cr–O–Cr 149 to 152°). Through its 6 O, Cr2 shares faces with 1 Gd and 1 Bi, edges with 4 Bi, and corners with 1 Gd, 1 Bi and 6 Cr (Cr–O–Cr 149 to 152°).", "The formation energy is relative to ferromagnetic hcp Gd, rhombohedral Bi, Cr's fitted energy and O₂'s fitted energy.", "The relaxed crystal is itself among the listed phases, one built by analogy with a form of LaSm₃Cr₄O₁₂.", "The magnetic order is undecided, since most of the net moment is that of Gd spins, alone or in chains or layers, on which the other spins' couplings largely cancel, and no order was obtained that differs only in that these alternate.", "Occupations of the d shells' natural orbitals, out of 1 for each spin, with U = 1 eV on Cr: Cr1, majority 0.99, 0.98 × 2, 0.30 × 2 and minority 0.24 × 2, 0.11, 0.10, 0.09; Cr2, majority 0.98 × 3, 0.30 × 2 and minority 0.24 × 2, 0.11, 0.10, 0.09.", "The band gap runs from the top of the valence bands at the zone-boundary point k = (0, 0.5, 0.5) in the majority spin to the bottom of the conduction bands at the zone-boundary point k = (0.5, 0, −0.5) in the other. The least direct gap within one spin lies at a point near k = (0.27, 0.02, −0.26). Here k is in the reciprocal axes of the conventional cell."]}, "run_times": {"relaxation_and_ground_state": ["The learned potential PET-OMat, first guess at the structure, which DFT may not use (20 atoms): 5 s on 4 vCPUs (AMD EPYC).", "r²SCAN+U single point, 10 runs (20 atoms, spin-polarised): from 37 s (36 k-points, light settings) to 53 s (48 k-points, light settings) on 4 vCPUs (Intel Xeon), summing to 7.7 min.", "r²SCAN+U single point, 37 runs (spin-polarised): from 6 s (20 atoms, 36 k-points, light settings) to 79 s (20 atoms, 180 k-points) on 16 vCPUs, summing to 14 min.", "r²SCAN+U relaxation, 3 runs (spin-polarised): from 28 s (20 atoms, 36 k-points, 5 steps) to 56 s (40 atoms, 18 k-points, 6 steps) on 16 vCPUs (Intel Xeon), summing to 2.0 min.", "r²SCAN+U single point with band energies, 4 runs (20 atoms, spin-polarised): from 18 s (24 k-points, bands at 14 k-points) to 95 s (180 k-points, bands at 155 k-points) on 16 vCPUs, summing to 2.9 min.", "r²SCAN+U+SOC single point with band energies, 2 runs (20 atoms, 24 k-points): 23 s (with a search for the band edges over many further k-points) and 50 s (bands at 14 k-points) on 16 vCPUs.", "Together these used 6.0 vCPU-hours."]}}